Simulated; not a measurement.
{"series": "Grain boundaries in Mo (bcc): the misorientation of the (310) twin, on other planes through [001]", "what_changes": "the plane's inclination to (310)", "about": "These values are gathered from the members' own records, and the series may have further members that aren't given here. A pair of members is compared in the methods that have both. The methods disagree on it if two put it in opposite orders, each by more than any stated margin, and it's otherwise too close to tell if one is within that margin. Signs are counted likewise. A percentage is null where the mean size is within the margin. Agreement between methods doesn't show that they're right.", "quantities": [{"quantity": "the boundary's energy, in J/m²", "methods_and_checks": ["DFT at 0 K in the DFT code, on the lowest form that a search with potentials found, but for any that was set aside. r²SCAN relaxed it, and PBEsol and RPBE are single points, scaled to their own bulk volumes. The parted faces keep the boundary's repeat, with no larger reconstruction, and may keep part of the boundary. This sort missed its lab check, of clean boundaries in metals. The median of three of our higher-energy boundaries stood for a polycrystal. The energies were measured hot, and ours are at 0 K. Works of separation are unchecked."], "members": [{"member": "0.0°, Σ5 (310)[001] symmetric tilt boundary", "r²SCAN": 1.835, "PBEsol": 1.798, "RPBE": 1.643}, {"member": "14.0°, Σ5 (11 7 0)/(13 1 0)[001] asymmetric tilt boundary", "r²SCAN": 2.088, "PBEsol": 2.045, "RPBE": 1.87}, {"member": "18.4°, Σ5 (430)/(100)[001] asymmetric tilt boundary", "r²SCAN": 2.156, "PBEsol": 2.11, "RPBE": 1.932}, {"member": "26.6°, Σ5 (110)/(7-10)[001] asymmetric tilt boundary", "r²SCAN": 2.204, "PBEsol": 2.149, "RPBE": 1.97}, {"member": "45.0°, Σ5 (210)[001] symmetric tilt boundary", "r²SCAN": 2.16, "PBEsol": 2.093, "RPBE": 1.931}], "agreement": {"margin": 0.02, "all methods": {"on_each_member's_sign": {"agree": 5, "disagree": 0}, "on_each_pair's_order": {"agree": 9, "disagree": 0, "too_close_to_tell": 1}}, "PBEsol against r²SCAN": {"on_each_member's_sign": {"agree": 5, "disagree": 0}, "on_each_pair's_order": {"agree": 9, "disagree": 0, "too_close_to_tell": 1}, "mean_difference": -0.0496, "mean_absolute_difference_as_percent_of_the_mean_size": 2.4, "mean_absolute_difference_in_changes_between_members_as_percent_of_their_mean_size": 8.9}, "RPBE against r²SCAN": {"on_each_member's_sign": {"agree": 5, "disagree": 0}, "on_each_pair's_order": {"agree": 9, "disagree": 0, "too_close_to_tell": 1}, "mean_difference": -0.219, "mean_absolute_difference_as_percent_of_the_mean_size": 10.5, "mean_absolute_difference_in_changes_between_members_as_percent_of_their_mean_size": 11.7}}}, {"quantity": "the work of separation, in J/m²", "methods_and_checks": ["DFT at 0 K in the DFT code, on the lowest form that a search with potentials found, but for any that was set aside. r²SCAN relaxed it, and PBEsol and RPBE are single points, scaled to their own bulk volumes. The parted faces keep the boundary's repeat, with no larger reconstruction, and may keep part of the boundary. This sort missed its lab check, of clean boundaries in metals. The median of three of our higher-energy boundaries stood for a polycrystal. The energies were measured hot, and ours are at 0 K. Works of separation are unchecked."], "members": [{"member": "0.0°, Σ5 (310)[001] symmetric tilt boundary", "r²SCAN": 4.9, "PBEsol": 5.16, "RPBE": 4.23}, {"member": "14.0°, Σ5 (11 7 0)/(13 1 0)[001] asymmetric tilt boundary", "r²SCAN": 4.71, "PBEsol": 4.97, "RPBE": 4.05}, {"member": "18.4°, Σ5 (430)/(100)[001] asymmetric tilt boundary", "r²SCAN": 4.58, "PBEsol": 4.84, "RPBE": 3.93}, {"member": "26.6°, Σ5 (110)/(7-10)[001] asymmetric tilt boundary", "r²SCAN": 4.26, "PBEsol": 4.52, "RPBE": 3.65}, {"member": "45.0°, Σ5 (210)[001] symmetric tilt boundary", "r²SCAN": 4.6, "PBEsol": 4.9, "RPBE": 3.96}], "agreement": {"margin": 0.04, "all methods": {"on_each_member's_sign": {"agree": 5, "disagree": 0}, "on_each_pair's_order": {"agree": 9, "disagree": 0, "too_close_to_tell": 1}}, "PBEsol against r²SCAN": {"on_each_member's_sign": {"agree": 5, "disagree": 0}, "on_each_pair's_order": {"agree": 9, "disagree": 0, "too_close_to_tell": 1}, "mean_difference": 0.268, "mean_absolute_difference_as_percent_of_the_mean_size": 5.8, "mean_absolute_difference_in_changes_between_members_as_percent_of_their_mean_size": 5.7}, "RPBE against r²SCAN": {"on_each_member's_sign": {"agree": 5, "disagree": 0}, "on_each_pair's_order": {"agree": 9, "disagree": 0, "too_close_to_tell": 1}, "mean_difference": -0.646, "mean_absolute_difference_as_percent_of_the_mean_size": 14.0, "mean_absolute_difference_in_changes_between_members_as_percent_of_their_mean_size": 9.9}}}, {"quantity": "the excess volume, in Å³/Å²", "methods_and_checks": ["DFT at 0 K in the DFT code, on the lowest form that a search with potentials found, but for any that was set aside. r²SCAN relaxed it, and PBEsol and RPBE are single points, scaled to their own bulk volumes. The parted faces keep the boundary's repeat, with no larger reconstruction, and may keep part of the boundary. This sort missed its lab check, of clean boundaries in metals. The median of three of our higher-energy boundaries stood for a polycrystal. The energies were measured hot, and ours are at 0 K. Works of separation are unchecked."], "members": [{"member": "0.0°, Σ5 (310)[001] symmetric tilt boundary", "r²SCAN": 0.24}, {"member": "14.0°, Σ5 (11 7 0)/(13 1 0)[001] asymmetric tilt boundary", "r²SCAN": 0.25}, {"member": "18.4°, Σ5 (430)/(100)[001] asymmetric tilt boundary", "r²SCAN": 0.25}, {"member": "26.6°, Σ5 (110)/(7-10)[001] asymmetric tilt boundary", "r²SCAN": 0.24}, {"member": "45.0°, Σ5 (210)[001] symmetric tilt boundary", "r²SCAN": 0.24}]}]}